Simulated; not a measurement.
{"formula": "BaFeSi4O10", "space_group": "P4/ncc", "property": "the elastic constants, and the bulk, shear and Young's moduli", "method": {"name": "small strains, starting from the crystal as relaxed in r²SCAN+D3", "program": "our DFT code", "run_in": "r²SCAN+D3", "as_run": ["Our DFT code strained the relaxed crystal, in r²SCAN+D3."], "by_quantity": ["bulk modulus: r²SCAN+D3, Hill's mean"], "in_general": "The cell is strained slightly along each independent direction, its atoms are relaxed, and the elastic constants are read from the stresses, in the ground state's own method and magnetic order. The moduli are Hill's means for a dense polycrystal at 0 K. They say how a perfect crystal gives at first, and nothing of when it yields or breaks. Our DFT code, VASP or ABINIT gives the forces and stresses, and our own scripts fit the constants to them. Outside our DFT code they also relax the atoms, and they correct VASP's stress for its cutoff."}, "notes": ["Our DFT code strained the relaxed crystal, in r²SCAN+D3."], "caution": "Some of these results are doubtful; see the notes after them.", "structure": {"origin_choice": 2, "cell": {"a": 7.519, "c": 16.1}, "sites": [["Ba", "4b", 0.75, 0.25, 0], ["Fe", "4c", 0.25, 0.25, 0.0908], ["Si", "16g", 0.0174, 0.0655, 0.346], ["O", "8f", 0.5286, 0.4714, 0.25], ["O", "16g", 0.0023, 0.2211, 0.8636], ["O", "16g", 0.0257, 0.1136, 0.0895]], "relaxed_in": "r²SCAN+D3", "starting_structure": "a measured one from the Crystallography Open Database"}, "values": {"bulk_modulus_in_GPa": 92, "shear_modulus_in_GPa": 28, "Young's_modulus_in_GPa": 77}, "notes_on_the_results": {"notes": ["Elastic constants in GPa (atoms relaxed under strains of about 1%, x along a and y in the plane of a and b): C₁₁ = 162, C₁₂ = 104, C₁₃ = 63.4, C₃₃ = 96.5, C₄₄ = 20.1, C₆₆ = 46.3.", "A polycrystal, by Hill's mean: bulk modulus 92.0 GPa, shear modulus 28.2 GPa, Young's modulus 76.8 GPa, Poisson's ratio 0.36."], "on_the_method": {"caveats": ["D3's coefficients change steeply with this crystal's size, which may have given it a false cell, energy, modulus or magnetic order."]}}, "run_times": {"this_calculation": ["Our DFT code, r²SCAN+D3 relaxation in a fixed cell for the elastic constants, 5 runs (64 atoms, 32 k-points, spin-polarised): from 47 s (3 steps) to 3.8 min (5 steps) on 16 vCPUs (AMD EPYC), summing to 13 min."]}}